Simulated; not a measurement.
{"formula": "C14H8N2", "space_group": "P2_1/c", "property": "orbital make-up of the electronic states", "method": {"name": "r²SCAN+rVV10, with Löwdin's projections of the states", "program": "our DFT code", "known_error": "In our tests on 61 crystals, our DFT code and VASP agreed within 0.05 eV on a centre and 1 point on a share nine times in ten, but another choice of orbitals often changes a share by 10 to 60% of itself, and typically moves a centre by 0.1 eV, or by 0.3 for an early metal's d and 0.7 for a metal's p."}, "notes": ["Our DFT code projects the states on free atoms' orbitals, made orthogonal by Löwdin's method, and our own script averages over energy, so counts and shares are approximate.", "A shell's centre is the mean energy of the middle 80% of its filled states, over all its element's atoms, and its marks are the means around their 10% and 90% points. Its count includes its share of the bonds, so a formally empty shell has one too.", "What a shell has below the lowest energy that is counted, as in the 2s bands of N, O and F, is left out, so its count can be short.", "Energies are from the valence-band top, and states are counted down to −12 eV. A shell may have gaps between its marks, so its centre is a mean and needn't be a level. Weight in a distant band can pull a mark far out, and the centre too.", "The shares of the highest filled and the lowest empty state are means over any states that are degenerate with them. Those within 0.3 eV can differ, since a flatter band nearby can outweigh that state.", "The rest of the states lies in shells that aren't named, such as most elements' outer s, or in no orbital, as between the atoms.", "The remaining notes are on the crystal's structure and ground state.", "In a crystal of molecules, the gap in r²SCAN+rVV10 was typically 35 to 45% narrower than by G₀W₀ in our tests."], "caution": "The crystal's structure or ground state is in some doubt; see the notes after the results.", "structure": {"cell": {"a": 3.733, "b": 11.27, "c": 11.478, "beta": 94.28}, "sites": [["C", "4e", 0.0044, 0.1586, 0.4444], ["C", "4e", 0.0478, 0.5608, 0.9829], ["C", "4e", 0.0789, 0.7272, 0.5228], ["C", "4e", 0.1938, 0.5826, 0.8759], ["C", "4e", 0.2225, 0.7079, 0.4151], ["C", "4e", 0.2813, 0.6958, 0.842], ["C", "4e", 0.3153, 0.5917, 0.3803], ["H", "4e", 0.0325, 0.6527, 0.5793], ["H", "4e", 0.1162, 0.1466, 0.3609], ["H", "4e", 0.2445, 0.5114, 0.8165], ["H", "4e", 0.3996, 0.7088, 0.7596], ["N", "4e", 0.3939, 0.0023, 0.8504]], "relaxed_in": "r²SCAN+rVV10", "starting_structure": "a measured one from the Crystallography Open Database"}, "values": {"filled_shells": {"C 2p": {"electrons_per_atom": 2.8, "centre_eV": -4.73, "lower_mark_eV": -9.7, "upper_mark_eV": -1.1}, "H 1s": {"electrons_per_atom": 0.7, "centre_eV": -5.74, "lower_mark_eV": -9.7, "upper_mark_eV": -2.9}, "N 2p": {"electrons_per_atom": 3.5, "centre_eV": -3.16, "lower_mark_eV": -4.4, "upper_mark_eV": -1.7}}, "shares_within_0.3_eV_of_the_valence_band_top_percent": {"C 2p": 85, "N 2p": 14, "the rest": 1}, "shares_within_0.3_eV_of_the_conduction_band_bottom_percent": {"C 2p": 82, "N 2p": 15, "the rest": 3}, "shares_of_the_highest_filled_state_percent": {"C 2p": 87, "N 2p": 13, "the rest": 1}, "shares_of_the_lowest_empty_state_percent": {"C 2p": 81, "N 2p": 15, "the rest": 4}}, "ground_state": {"method": "r²SCAN+rVV10", "program": "our DFT code", "energy_above_hull_meV_per_atom": 253, "magnetic_order": "none"}, "notes_on_the_results": {"notes": ["The remaining notes are on the crystal's structure and ground state.", "The crystal's relaxation moved far from the starting structure.", "Its volume ends 7% smaller than in the measured structure from which it began. The calculation leaves out thermal and zero-point expansion.", "The crystal's relaxation began in space group P2_1 with 48 atoms in the primitive cell, and ended within 0.03 Å of the higher symmetry of space group P2_1/c."]}, "run_times": {"this_property": ["Our DFT code, r²SCAN+rVV10 single point with density of states (48 atoms, 63 k-points, 375-point k-mesh for the density of states): 5.1 min on 16 vCPUs (Intel Xeon)."]}}